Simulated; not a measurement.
{"formula": "Sc4NiPt3", "space_group": "Pmmm", "property": "orbital make-up of the electronic states", "method": {"name": "r²SCAN, with Löwdin's projections of the states", "program": "our DFT code", "known_error": "In our tests on 61 crystals, our DFT code and VASP agreed within 0.05 eV on a centre and 1 point on a share nine times in ten, but another choice of orbitals often changes a share by 10 to 60% of itself, and typically moves a centre by 0.1 eV, or by 0.3 for an early metal's d and 0.7 for a metal's p."}, "notes": ["Our DFT code projects the states on free atoms' orbitals, made orthogonal by Löwdin's method, and our own script averages over energy, so counts and shares are approximate.", "A shell's centre is the mean energy of the middle 80% of its filled states, over all its element's atoms, and its marks are the means around their 10% and 90% points. Its count includes its share of the bonds, so a formally empty shell has one too.", "Energies are from the Fermi level, and states are counted down to −12 eV, or −17 for Sc 3d. A shell may have gaps between its marks, so its centre is a mean and needn't be a level. Weight in a distant band can pull a mark far out, and the centre too.", "Densities of states are of both spins, and are converged to about 5%, except beside narrow peaks and in dips. Those at the Fermi level are averaged over about 0.1 eV, so beside a steep edge they take in its tail.", "The rest of the states lies in shells that aren't named, such as most elements' outer s, or in no orbital, as between the atoms. Most metals' empty p shells aren't projected on, so their neighbours' counts and shares take in part of that weight.", "The d shell of Sc is wide enough to take in part of the neighbours' states, so its weight in the filled states and at the Fermi level can be too high.", "These states are calculated without spin–orbit coupling, which would split Pt 5d."], "caution": "The crystal's structure or ground state is in some doubt; see the notes after the results.", "values": {"filled_shells": {"Sc 3d": {"electrons_per_atom": 1.8, "centre_eV": -2.84, "lower_mark_eV": -5.1, "upper_mark_eV": -0.4}, "Ni 3d": {"electrons_per_atom": 8.9, "centre_eV": -1.86, "lower_mark_eV": -2.7, "upper_mark_eV": -1.0}, "Pt 5d": {"electrons_per_atom": 9.0, "centre_eV": -3.92, "lower_mark_eV": -5.0, "upper_mark_eV": -2.4}}, "states_at_the_fermi_level_per_eV_per_atom": 0.6, "mean_states_per_eV_per_atom_in_ranges_from_the_fermi_level": {"−1.5 to 0 eV": 0.5, "−0.3 to 0 eV": 0.57, "0 to 0.3 eV": 0.6, "0 to 1.5 eV": 0.97}, "shares_at_the_fermi_level_percent": {"Sc 3d": 43, "Pt 5d": 15, "Ni 3d": 13, "the rest": 29}, "states_at_the_fermi_level_per_eV_per_atom_of_its_element": {"Sc 3d": 0.51, "Ni 3d": 0.64, "Pt 5d": 0.24}}, "structure": {"cell": {"a": 3.27, "b": 4.593, "c": 9.179}, "sites": [["Sc", "1a", 0, 0, 0], ["Sc", "1c", 0, 0, 0.5], ["Sc", "2r", 0, 0.5, 0.2426], ["Ni", "1f", 0.5, 0.5, 0], ["Pt", "1h", 0.5, 0.5, 0.5], ["Pt", "2s", 0.5, 0, 0.2478]], "relaxed_in": "r²SCAN", "starting_structure": "a calculated one from the Alexandria database"}, "ground_state": {"method": "r²SCAN", "program": "our DFT code", "energy_above_hull_meV_per_atom": 13, "magnetic_order": "none"}, "notes_on_the_results": {"notes": ["Within 1.5 eV of the Fermi level the density of states, per eV and atom and averaged over about 0.1 eV, is highest (1.50) at the upper end of that range. Within 1.5 eV of the Fermi level it is lowest (0.36) at −1.05 eV.", "The remaining notes are on the crystal's structure and ground state.", "Another structure of this formula, one built by analogy with a form of LiSc₄Pt₃, in space group I4/mmm, lies 10 meV per atom below the crystal."]}, "run_times": {"this_property": ["Our DFT code, r²SCAN single point with density of states (8 atoms, 352 k-points, 1,960-point k-mesh for the density of states): 22 s on 16 vCPUs (AMD EPYC)."]}}